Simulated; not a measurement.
{"formula": "MgSe", "space_group": "F-43m", "property": "phonon-limited carrier mobility", "of": {"carriers": "holes"}, "method": {"name": "Iterated Boltzmann equation with all phonons and electron–phonon matrix elements in PBEsol at the structure given, dipoles and quadrupoles included, on bands that our own script fitted to HSE06's, with spin–orbit coupling in the bands but not in the permittivities", "program": "ABINIT 10.8.3, and our DFT code for HSE06's bands", "known_error": "It leaves out defects, dopants and two-phonon scattering, and in our tests on ten mobilities it gave 0.7 to 3.2 times the measured value, and typically 1.7 times."}, "notes": ["The remaining notes are on the crystal's structure and ground state.", "The gap in r²SCAN+rVV10 is typically 20 to 30% too narrow, by our tests."], "values": {"drift_mobility_300K_cm2_per_V_s": 17, "weighted_mobility_300K_cm2_per_V_s": 54, "diffusion_coefficient_300K_cm2_per_s": 0.44, "momentum_relaxation_time_300K_fs": 13, "acoustic_branches_share_of_resistance_to_nearest_5_percent": 20, "conductivity_mass_300K_in_electron_masses": 1.4, "density_of_states_mass_of_all_valleys_300K_in_electron_masses": 2.1, "effective_density_of_states_300K_1e19_per_cm3": 7.9, "modelled_seebeck_coefficient_at_1e18_per_cm3_300K_microvolt_per_K": 540, "modelled_highest_power_factor_300K_microwatt_per_cm_K2": 5.8, "electronic_permittivity": 4.2, "static_permittivity": 6.7, "highest_phonon_energy_meV": 43}, "structure": {"cell": {"a": 5.929}, "sites": [["Mg", "4a", 0, 0, 0], ["Se", "4c", 0.25, 0.25, 0.25]], "relaxed_in": "r²SCAN+rVV10", "starting_structure": "a calculated one from the Open Quantum Materials Database"}, "ground_state": {"method": "r²SCAN+rVV10", "program": "our DFT code", "energy_above_hull_meV_per_atom": 24, "magnetic_order": "none"}, "notes_on_the_results": {"notes": ["The holes lie in one valley at Γ. The band nearest the gap holds 94% of the holes, and the next bands hold the rest.", "The permittivities are PBEsol's, with its gap widened by 1.13 eV, as much as HSE06 widens it between PBEsol's edges. 1/ε∞ − 1/ε₀, together with the polar phonons' energy, sets how strongly those of long wavelength scatter. At shorter wavelengths the scattering keeps more of PBEsol's own screening.", "The Seebeck coefficient and the power factor are from a model with these carriers alone, in which the conductivity is a power of the energy, fitted to the Boltzmann equation's solution. The power factor is the highest within the doping that the model covers, at about 8 × 10¹⁹ per cm³. The model leaves out scattering by dopants, screening by their carriers, and phonon drag. In our tests on 19 samples of seven crystals, within the doping that it covers, it gave 0.3 to 1.4 times the measured Seebeck coefficients, and typically 0.8 times. It gave 1.2 to 6 times four measured power factors. Whether a crystal with so wide a gap can be doped that far isn't calculated. With a third as many wavevectors the power factor is 16% higher. On that mesh the mobility changes the other way, so the difference comes from the model's fitted exponent or the density-of-states mass.", "With PBEsol's own bands (conductivity mass 1.5 mₑ) and electronic permittivity (4.8), the mobility would be about the same. With a third as many wavevectors for the carriers, the mobility is 8% lower.", "The remaining notes are on the crystal's structure and ground state.", "The crystal lies 24 meV per atom above another structure of this formula, a measured one (COD 9008673) in space group Fm-3m."]}, "run_times": {"this_property": ["ABINIT, PBEsol search for band valleys with its ground state (2 atoms, bands with spin–orbit coupling): 60 s on 32 vCPUs (AMD EPYC).", "ABINIT, PBEsol DFPT electron–phonon coupling with its ground state and iterative Boltzmann mobilities (2 atoms, 4×4×4 q-mesh, k-meshes up to 38×38×38 near the band edge, bands with spin–orbit coupling): 8.9 min on 32 vCPUs (AMD EPYC)."]}}